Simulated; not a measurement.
{"formula": "InAs", "space_group": "F-43m", "property": "a dopant's or impurity's charge states, levels and formation energy", "of": {"defect": "interstitial Ta"}, "series": ["Guests between the atoms in InAs (F-43m)", "Ta between the atoms in different crystals"], "results": {"r²SCAN+rVV10": {"method": {"name": "r²SCAN+rVV10 supercell at one k-point, searched from several starting structures in PBEsol, corrected for its size, and set against HSE06's band edges, with the energies of the states that are stable or nearly so from a larger supercell of 128 atoms at four k-points", "program": "VASP 6.6.1 for the supercells and the alignment of the band edges, and our DFT code for the host's permittivities, gap in HSE06 and competing phases, with our own scripts for the search, the relaxations and the size correction", "known_error": "As it's run here, against 10 measured levels of interstitials (all in Si or Ge), this method was 0.08 eV off on average, or 7% of the gap (18% at worst), where guessing mid-gap is 27% off. Any that it didn't find in the gap (2) count as at its edge. That passed our mark. As it's run here, against 33 measured levels of 4d and 5d metals on a site (21 in Si or Ge), this method was 0.18 eV off on average, or 14% of the gap (35% at worst), and mostly too high, where guessing mid-gap is 26% off. Any that it didn't find in the gap (5) count as at its edge. That passed our mark. For impurities of all sorts it missed our pass mark in Ge, since it lacked over a fifth of the levels and it often mistook the change from one guest to another: 29 levels were 24% of the gap off on average, and mostly too high. The tests of the method as it's run here weren't blind: the calculation, and our rules for which values count, were refined after results on those cases had been seen, though nothing was fitted to them. Formation energies were checked only for 8 interstitial 3d metals in Si, and were 0.43 eV (16%) from measured ones on average, and mostly too low.", "formation_energies": "They are VASP's, all lowered by 0.07 eV, which is our DFT code's difference from it on single points at a charge of +4, each with its own elements. That is because VASP's PAW files here are lighter."}, "values": {"host_band_gap_in_HSE06_eV": 0.43, "stable_charges": [4, 3, 2, 1, 0], "transition_levels": [{"charges": "+4/+3", "above_valence_band_eV": 0.38, "below_conduction_band_eV": 0.04}, {"charges": "+3/+2", "rests_on": "a hydrogen-like model with r²SCAN's band mass", "above_valence_band_eV": 0.4, "below_conduction_band_eV": 0.03, "kind": "shallow donor"}, {"charges": "+2/+1", "rests_on": "a hydrogen-like model with r²SCAN's band mass", "above_valence_band_eV": 0.41, "below_conduction_band_eV": 0.01, "kind": "shallow donor"}, {"charges": "+1/0", "rests_on": "a hydrogen-like model with r²SCAN's band mass", "above_valence_band_eV": 0.42, "below_conduction_band_eV": 0.0, "kind": "shallow donor"}], "formation_energy_with_fermi_level_at_valence_band_top_eV": {"+5": 2.96, "+4": 2.52, "+3": 2.91, "+2": 3.31, "+1": 3.72, "0": 4.15}, "formation_energy_with_fermi_level_in_mid_gap_eV": 3.38, "growth_for_these_energies": {"favours_the_defect": "most", "chemical_potentials_from_elements_at_0_K_eV": {"Ta": -0.6}, "in_equilibrium_with": ["elemental In", "solid TaAs from the Materials Project"]}, "unpaired_electrons": {"+4": 1, "+3": 0}}, "bader_charges": {"method": "Bader's partition of r²SCAN+rVV10's density in our DFT code, on VASP's structures and spins, in units of e. They are usually much smaller than formal charges.", "by_the_cell's_charge": {"+4": {"guest": 1.35, "nearest_neighbours": [{"element": "As", "count": 4, "mean_charge": -0.88, "in_the_perfect_crystal": -0.84}]}, "+3": {"guest": 1.25, "nearest_neighbours": [{"element": "As", "count": 4, "mean_charge": -0.88, "in_the_perfect_crystal": -0.84}]}}}, "second_code": {"method": "Our DFT code repeated the stable states in r²SCAN+rVV10 as single points on VASP's structures and spins, with its own PAW files and its own energies of the elements. It then searched each for a lower electronic state, with the spin free and the atoms held. The structures, the band edges, any change in a larger supercell and any hydrogen-like estimate are taken from the first calculation, so those aren't checked.", "levels_above_valence_band": {"(+4/+3)": {"VASP_eV": 0.38, "dft_eV": 0.41, "difference_as_percent_of_the_gap": 4.9}}, "formation_energy_from_the_elements_in_mid_gap": {"VASP_eV": 2.85, "dft_eV": 2.78, "difference_as_percent": -2.4}, "search_by_charge": {"+4": "It found no state more than 0.05 eV lower.", "+3": "It found no state more than 0.05 eV lower."}}}, "HSE06": {"method": {"name": "HSE06 supercell at one k-point, with the atoms relaxed from where r²SCAN+rVV10 left them after a search in PBEsol, and corrected for its size, with r²SCAN+rVV10's changes of energy in a larger supercell of 128 atoms at four k-points", "program": "Our DFT code, after the semilocal runs in VASP 6.6.1, with our own scripts for the search, the relaxations and the size correction", "known_error": "As it's run here, against 9 measured levels of interstitials (all in Si or Ge), this method was 0.13 eV off on average, or 12% of the gap (28% at worst), where guessing mid-gap is 26% off. Any that it didn't find in the gap (2) count as at its edge. That missed our pass mark, since it lacked over a fifth of the levels. It gave no value for 1 more. As it's run here, against 33 measured levels of 4d and 5d metals on a site (21 in Si or Ge), this method was 0.12 eV off on average, or 10% of the gap (32% at worst), and mostly too high, where guessing mid-gap is 26% off. Any that it didn't find in the gap (6) count as at its edge. That passed our mark. For impurities of all sorts it missed our pass mark in Ge, since it lacked over a fifth of the levels and it often mistook the change from one guest to another: 30 levels were 24% of the gap off on average, and mostly too high. The tests of the method as it's run here weren't blind: the calculation, and our rules for which values count, were refined after results on those cases had been seen, though nothing was fitted to them."}, "values": {"host_band_gap_eV": 0.43, "stable_charges": null, "transition_levels": [{"charges": "+4/+3", "above_valence_band_eV": null, "below_conduction_band_eV": null}, {"charges": "+3/+2", "above_valence_band_eV": null, "below_conduction_band_eV": null}, {"charges": "+2/+1", "above_valence_band_eV": null, "below_conduction_band_eV": null}, {"charges": "+1/0", "above_valence_band_eV": null, "below_conduction_band_eV": null}]}}, "DD-RSH-CAM": {"method": {"name": "DD-RSH-CAM supercell at one k-point, with the atoms relaxed from where r²SCAN+rVV10 left them after a search in PBEsol, and corrected for its size, with r²SCAN+rVV10's changes of energy in a larger supercell of 128 atoms at four k-points", "program": "Our DFT code, after the semilocal runs in VASP 6.6.1, with our own scripts for the search, the relaxations and the size correction", "known_error": "As it's run here, against 9 measured levels of interstitials (all in Si or Ge), this method was 0.23 eV off on average, or 20% of the gap (54% at worst), and mostly too high, where guessing mid-gap is 26% off. Any that it didn't find in the gap (2) count as at its edge. That missed our pass mark, since it lacked over a fifth of the levels. It gave no value for 1 more. As it's run here, against 31 measured levels of 4d and 5d metals on a site (21 in Si or Ge), this method was 0.17 eV off on average, or 13% of the gap (32% at worst), and mostly too high, where guessing mid-gap is 25% off. Any that it didn't find in the gap (6) count as at its edge. That passed our mark. It gave no value for 2 more. For impurities of all sorts it missed our pass mark in Ge, since it lacked over a fifth of the levels and it often mistook the change from one guest to another: 30 levels were 23% of the gap off on average, and mostly too high. The tests of the method as it's run here weren't blind: the calculation, and our rules for which values count, were refined after results on those cases had been seen, though nothing was fitted to them."}, "values": {"host_band_gap_eV": 0.53, "stable_charges": [4, 3, 2, 1, 0], "transition_levels": [{"charges": "+4/+3", "above_valence_band_eV": 0.43, "below_conduction_band_eV": 0.1}, {"charges": "+3/+2", "rests_on": "a hydrogen-like model with r²SCAN's band mass", "above_valence_band_eV": 0.51, "below_conduction_band_eV": 0.03, "kind": "shallow donor"}, {"charges": "+2/+1", "rests_on": "a hydrogen-like model with r²SCAN's band mass", "above_valence_band_eV": 0.52, "below_conduction_band_eV": 0.01, "kind": "shallow donor"}, {"charges": "+1/0", "rests_on": "a hydrogen-like model with r²SCAN's band mass", "above_valence_band_eV": 0.53, "below_conduction_band_eV": 0.0, "kind": "shallow donor"}]}}}, "agreement": "The functionals r²SCAN+rVV10 and DD-RSH-CAM agree that this defect can turn positive (a donor level), and that it is stable at a charge of +4, +3, +2, +1 and 0. A level counts here however deep it is, and needn't dope the crystal. The defect has no settled list of charges in HSE06. Of the levels that can be compared, (+4/+3) differs most: r²SCAN+rVV10 and DD-RSH-CAM put it 88% and 81% of the way up their gaps, and differ by 7% of the gap. Levels that aren't settled in HSE06 are left out of this comparison, and may differ more. These results aren't independent: the hybrids start from r²SCAN+rVV10's structures and spins, or from each other's, and try no other charge, and r²SCAN+rVV10 takes HSE06's band edges.", "formation_energy_from_the_elements_in_mid_gap": {"about": "The guest comes from its element at 0 K, and any atom that it replaces returns to its own, so no compound limits their chemical potentials. The Fermi level is in the middle of HSE06's gap, and each method has its own lowest charge there. The elements have r²SCAN's structures and magnetic orders in each method, but for weak moments and moves worth under 0.05 eV, and any change that r²SCAN found in a larger supercell is added in each. Unless it's noted otherwise, the r²SCAN and rev-vdW-DF2 values are VASP's, shifted by our DFT code's difference from it on single points in r²SCAN. The HSE06 value comes from the same code and supercells as its levels, with no dispersion forces. The rev-vdW-DF2 value comes from single points in VASP on r²SCAN's structures and spins, at each charge within 0.5 eV of the lowest in r²SCAN. HSE06's and rev-vdW-DF2's formation energies haven't been checked against measurements.", "r²SCAN+rVV10": {"program": "VASP, shifted towards our DFT code", "charge": 4, "energy_eV": 2.78}, "HSE06": {"no_value": "It isn't settled in this method."}, "rev-vdW-DF2": {"program": "VASP, shifted towards our DFT code", "charge": 4, "energy_eV": 2.66}, "agreement": {"on_the_sign": "they agree", "spread_eV": 0.12, "spread_as_percent_of_the_mean_size": 4}}, "explaining_quantities": {"about": "These are for the first supercell, and the charges that came out stable, except those whose energy is only an estimate. Each functional relaxes from the last one's structure, and stops once it's predicted to gain under 8 meV more (16 in r²SCAN, after its first step), so distances may be a few hundredths of an Å off its own minimum, or still the last one's. One k-point can split bonds that should be equal, by as much as 6% for a soft centre in a narrow gap, and so a splitting of that size doesn't show a real distortion. A guest's move off its site may be false too. Orbitals are Kohn–Sham ones at the supercell's one k-point, which misses the band edges, and count from that functional's own valence-band top with no correction for the cell's charge, so they aren't transition levels. The nearest atoms needn't all be bonded.", "host_band_edges_on_r²SCAN+rVV10's_structure_with_the_mean_potentials_aligned": {"r²SCAN+rVV10": {"valence_band_top_eV": 0.0, "conduction_band_bottom_eV": 0.13}, "HSE06": {"valence_band_top_eV": -0.16, "conduction_band_bottom_eV": 0.26}}, "host_static_permittivity_in_HSE06_principal_values": [14.7, 14.7, 14.7], "r²SCAN+rVV10": {"moments_and_shares": "within VASP's atomic spheres", "by_charge": {"+4": {"no_atom_moved_in_this_functional": true, "nearest_atoms_Å": {"As": [2.5, 2.51, 2.54, 2.54]}, "largest_move_of_a_host_atom_Å": 0.26, "the_cell's_moment_μB": 1, "moment_on_the_guest_μB": 0.41, "highest_filled_orbital": {"eV": 0.26, "percent_on_the_guest": 42}, "lowest_empty_orbital": {"eV": 0.67, "percent_on_the_guest": 37}}, "+3": {"no_atom_moved_in_this_functional": true, "nearest_atoms_Å": {"As": [2.48, 2.49, 2.55, 2.56]}, "largest_move_of_a_host_atom_Å": 0.28, "the_cell's_moment_μB": 0, "highest_filled_orbital": {"eV": 0.53, "percent_on_the_guest": 39}, "lowest_empty_orbital": {"eV": 1.12, "percent_on_the_guest": 40}}}}, "HSE06": {"moments_and_shares": "Hirshfeld's and Voronoi's, in our DFT code", "by_charge": {"+4": {"is_settled": false, "nearest_atoms_Å": {"As": [2.51, 2.52, 2.55, 2.54]}, "largest_move_of_a_host_atom_Å": 0.25, "the_cell's_moment_μB": 1, "moment_on_the_guest_μB": 0.49, "highest_filled_orbital": {"eV": 0.29, "percent_on_the_guest": 31}, "lowest_empty_orbital": {"eV": 1.09, "percent_on_the_guest": 27}}}}, "DD-RSH-CAM": {"moments_and_shares": "Hirshfeld's and Voronoi's, in our DFT code", "by_charge": {"+4": {"nearest_atoms_Å": {"As": [2.52, 2.52, 2.55, 2.55]}, "largest_move_of_a_host_atom_Å": 0.25, "the_cell's_moment_μB": 1, "moment_on_the_guest_μB": 0.5, "highest_filled_orbital": {"eV": 0.24, "percent_on_the_guest": 31}, "lowest_empty_orbital": {"eV": 1.13, "percent_on_the_guest": 27}}, "+3": {"nearest_atoms_Å": {"As": [2.49, 2.51, 2.57, 2.57]}, "largest_move_of_a_host_atom_Å": 0.28, "the_cell's_moment_μB": 0, "highest_filled_orbital": {"eV": 0.55, "percent_on_the_guest": 30}, "lowest_empty_orbital": {"eV": 1.53, "percent_on_the_guest": 26}}}}}, "structure": {"host": {"relaxed_in": "r²SCAN+rVV10", "relaxed_by": "our DFT code", "cell": {"a": 6.082}, "sites": [["In", "4a", 0, 0, 0], ["As", "4c", 0.25, 0.25, 0.25]], "starting_structure": "a measured one from the Crystallography Open Database"}, "defect_in_r²SCAN+rVV10": {"supercell_vectors_Å": [[9.123, 0.0, -9.123], [0.0, 9.123, -9.123], [9.123, 9.123, 0.0]], "the_16_nearest_atoms_from_the_guest_by_charge_Å": {"+4": [["As", -1.43, -1.47, -1.43], ["As", 1.44, -1.48, 1.43], ["As", 1.47, 1.44, -1.48], ["As", -1.49, 1.45, 1.47], ["In", 0.0, 3.24, 0.0], ["In", 0.01, 0.04, 3.25], ["In", -3.25, 0.03, 0.0], ["In", 3.25, 0.03, 0.01], ["In", 0.0, 0.03, -3.26], ["In", 0.0, -3.28, 0.01], ["As", 4.59, -1.54, -1.54], ["As", -1.54, -1.54, 4.59], ["As", 1.55, -1.54, -4.6], ["As", -4.59, -1.55, 1.55], ["As", -1.56, 4.6, -1.55], ["As", 1.55, 4.59, 1.56]], "+3": [["As", -1.41, -1.48, -1.4], ["As", 1.41, -1.49, 1.41], ["As", 1.48, 1.44, -1.5], ["As", -1.51, 1.44, 1.48], ["In", 0.0, 3.2, 0.01], ["In", 0.0, 0.03, 3.22], ["In", 3.23, 0.03, 0.01], ["In", -3.23, 0.03, 0.0], ["In", 0.0, 0.03, -3.23], ["In", 0.0, -3.29, 0.01], ["As", 4.6, -1.53, -1.54], ["As", -1.54, -1.53, 4.6], ["As", 1.54, 4.59, 1.55], ["As", -1.55, 4.6, -1.54], ["As", 1.55, -1.53, -4.6], ["As", -4.6, -1.54, 1.55]]}}}, "notes": {"on all the methods": ["Charges from +5 to −3 were calculated, in a supercell of 54 atoms whose images lie 12.9 Å apart. There, at one mean-value k-point, away from Γ, VASP relaxed 74 defect structures with PBEsol, and then, with r²SCAN+rVV10, the best at each charge that the defect held. A relaxation stops, often at its first step in the second functional, once it is predicted to gain under 4 meV more in the first or 8 meV in the second (16 after its first step), and that gain is counted. One that runs out of steps may have up to 50 meV left. The size correction (after Kumagai and Oba) uses a static permittivity of 14.7, from our DFT code's perturbation theory with HSE06. Of the structures in PBEsol, 28 began from random places, at charges of +4, +3 and +2. Where PBEsol left other forms near the best there, the lowest few were relaxed in r²SCAN+rVV10 too. Last, seven in PBEsol began from the best structure of a nearby charge. That stage found no clearly lower state that is counted.", "Only its likeliest places and some random ones were calculated, so a lower one may have been missed.", "A guest that takes a host atom's site, and leaves that atom between the others, can count as this defect too, but the search often misses such forms. The values aren't compared with those of the two as separate defects, which may cost less.", "Only the nearest neighbours are listed, so longer bonds may be left out.", "Every value leaves out spin–orbit coupling, which in r²SCAN+rVV10 narrows the host's gap by 0.11 eV (80%). It is strong in the 5d shell of Ta, so any level or spin that involves that shell is less sure.", "The host was relaxed with its symmetry kept. On a coarser k-mesh that both codes took, VASP's gap with the supercell's PAW files differs from our DFT code's in HSE06 by −0.006 eV (−1.5%), and in DD-RSH-CAM by −0.042 eV (−7.8%). The conduction-band bottom is set by our DFT code's gap, so depths below it from VASP's cells would change by as much against VASP's own.", "DD-RSH-CAM's share of exact exchange comes from the electronic permittivity in HSE06, since r²SCAN nearly closes the gap, and wasn't made self-consistent. Fitted to the screening in the random-phase approximation on r²SCAN's bands, its inverse range is 1.17 Å⁻¹.", "Spin–orbit coupling closes the host's gap in r²SCAN, or nearly does, and may invert its bands, so that gap's change may understate how far the edges move.", "The search can still miss a lower structure. In 91 settled defects of a random sample, twelve further random starting structures at each charge that they held lowered the least energy at some Fermi level by over 0.1 eV in 11, in r²SCAN's first supercell. The median of those falls was 0.4 eV (17% of the gap), and the largest 1.9 eV. Counting unstable charges too, 27 of 424 states fell by over 0.1 eV. This record's values include no such further random structures.", "To scale any error here, 0.1 eV is 23% of this crystal's gap in HSE06. The tests and other runs of ours that the methods' notes cite mostly used earlier builds of the programs."], "on r²SCAN+rVV10": ["Aligned by the mean electrostatic potential, HSE06's valence-band top lies 0.16 eV below r²SCAN+rVV10's, and its conduction-band bottom 0.14 eV above r²SCAN+rVV10's, whose gap is 0.13 eV with the supercell's settings. Unless it is said below, a deep level stays put while those edges move, so its depth changes by that edge's shift.", "With r²SCAN+rVV10, VASP also relaxed the states that are stable or nearly so in a larger supercell, of 128 atoms whose images lie 17.2 Å apart, and corrected them likewise. That changed their energies by +0.09 eV at +4, +0.33 eV at +3 and +0.33 eV at +2. In that cell they and the perfect crystal were last relaxed with four k-points in place of one, which by itself changed their energies by up to 0.08 eV. The results include those changes, while the structures are the first cell's. Any other charge takes the change of the nearest one that was repeated. Counting from the valence-band top, the first cell alone gave (+4/+3) at 0.15 eV; (+3/+2) shallow, about 0.026 eV from the conduction-band bottom by a hydrogen-like model; (+2/+1) shallow, about 0.012 eV from the conduction-band bottom by a hydrogen-like model; (+1/0) shallow, under 0.01 eV from the conduction-band bottom by a hydrogen-like model. A still larger cell might move (+4/+3) and the formation energy by up to as much again, either way.", "Where one more hole or electron leaves the structure and the other spins much as they were, the number of such carriers that are taken to move with their band edge grows by at most one, and beyond the stable charges it doesn't fall. ", "The level (+3/+2) is shallow: no deeper state of its electron was found by a search that began in PBEsol, and a hydrogen-like model with a calculated band mass of 0.046 free-electron masses binds it by roughly 0.026 eV. The level (+2/+1) is shallow: no deeper state of its electron was found by a search that began in PBEsol, and a hydrogen-like model with a calculated band mass of 0.046 free-electron masses binds it by roughly 0.012 eV. The level (+1/0) is shallow: no deeper state of its electron was found by a search that began in PBEsol, and a hydrogen-like model with a calculated band mass of 0.046 free-electron masses binds it by under 0.01 eV.", "At a charge of +3, it has 4 As at 2.48 to 2.56 Å. At a charge of +4, with one unpaired electron and 59% of the atoms' spin on one Ta, it has 4 As at 2.50 to 2.54 Å.", "From its element at 0 K, whatever else that would form, it costs 0.60 eV less.", "At a charge of −1 and −3 at least one starting structure didn't settle, or moved atoms too far out for this cell, and is left out. Where Ta has a partly filled d or f shell, its levels are less sure, since r²SCAN misplaces such a shell.", "With the Fermi level at the valence-band top, the formation energy is 7.01 eV at a charge of −1, 8.35 eV at −2 and 10.15 eV at −3. By these runs those charges are never stable, and in a larger cell the defect may not keep them.", "At a charge of +5, where it isn't stable, the last carriers may be the band's own, which only so small a cell holds near the defect. The size correction reaches 3.2 eV in the first supercell, so the energy at a charge of +5 and +4 is less sure.", "The chemical potentials rest on energies at 0 K in r²SCAN+rVV10, by our DFT code, of the elements, the host and any competing phases, each relaxed within its symmetry and searched for lower magnetic states in small cells. Those phases were picked from lists of known and predicted crystals by earlier calculations and learned potentials' estimates, so one may have been missed. Unmeasured cells that seem to be only the host with a little of the guest weren't counted.", "With so narrow a gap in r²SCAN the bands are far from parabolic, so the band mass is rough, and so is a shallow level's depth."], "on HSE06": ["Our DFT code then relaxed the perfect cell and ten of the defect's structures in HSE06, on the same lattice but without dispersion forces. The perfect cell's atoms hardly moved. The valence-band top is the perfect cell's highest level, moved by HSE06's step from its k-point to the true top, and the gap of 0.4 eV is HSE06's by our DFT code.", "At each structure's end our DFT code searched for a lower electronic state, with the net spin free. The atoms were held in that search, so it can miss a state that is lower only once they have moved. For the states that count it found none more than 0.03 eV lower.", "With r²SCAN+rVV10, VASP also relaxed the states that are stable or nearly so in a larger supercell, of 128 atoms whose images lie 17.2 Å apart, and corrected them likewise. That changed their energies by +0.09 eV at +4, +0.33 eV at +3 and +0.33 eV at +2. In that cell they and the perfect crystal were last relaxed with four k-points in place of one, which by itself changed their energies by up to 0.08 eV. HSE06 wasn't run in that cell, and its energies at those charges are given the same changes. A still larger cell might move a level by up to as much again, either way. Any other charge takes the change of the nearest one that was repeated.", "As the Fermi level rises through the gap, the defect's charge seems to go from +4 to +3, then +2, then +1, then 0. (+4/+3) isn't settled: at a charge of +3, a further electron may well be held like the one before it, but this method can't show by how much. (+3/+2) isn't settled: at a charge of +3, a further electron may well be held like the one before it, but this method can't show by how much. (+2/+1) isn't settled: at a charge of +2, a further electron may well be held like the one before it, but this method can't show by how much. (+1/0) isn't settled: at a charge of +1, a further electron may well be held like the one before it, but this method can't show by how much. It isn't known whether the defect can turn negative.", "Counting from the valence-band top, the study from r²SCAN+rVV10's energies, in the same gap, has (+4/+3) at 0.38 eV; (+3/+2) shallow, about 0.026 eV from the conduction-band bottom by a hydrogen-like model; (+2/+1) shallow, about 0.012 eV from the conduction-band bottom by a hydrogen-like model; (+1/0) shallow, under 0.01 eV from the conduction-band bottom by a hydrogen-like model.", "At a charge of +4, with one unpaired electron and 48% of the atoms' spin on one Ta, it has 4 As at 2.51 to 2.55 Å.", "The defect's own relaxation in HSE06 gained 0.01 eV at +5, 0.01 eV at +4, 0.01 eV at +3, 0.01 eV at +2, 0.08 eV at +1, 0.22 eV at 0, 0.04 eV at −1, 0.04 eV at −2 and 0.05 eV at −3.", "At a charge of −1 and −3 at least one starting structure didn't settle, or moved atoms too far out for this cell, and is left out. Where Ta has a partly filled d or f shell, its levels are less sure, since its starting structures and spins come from semilocal functionals, and a hybrid too can misplace such a shell.", "These further numbers aren't settled. By HSE06's own states, at +5, +4, +3, +2, +1, 0, −1, −2 and −3, (+4/+3) lies 0.01 eV inside the conduction band, (+3/+2) lies 0.30 eV inside the conduction band, (+2/+1) lies 0.50 eV inside the conduction band and (+1/0) lies 0.95 eV inside the conduction band."], "on DD-RSH-CAM": ["Our DFT code then relaxed the perfect cell and ten of the defect's structures in DD-RSH-CAM, on the same lattice but without dispersion forces. The perfect cell's atoms hardly moved. The valence-band top is the perfect cell's highest level, moved by DD-RSH-CAM's step from its k-point to the true top, and the gap of 0.5 eV is DD-RSH-CAM's by our DFT code. DD-RSH-CAM's share of exact exchange falls from 100% at short range to 8% at long range, which is the inverse of the crystal's electronic permittivity, and is half way between at 0.4 Å.", "At each structure's end our DFT code searched for a lower electronic state, with the net spin free. The atoms were held in that search, so it can miss a state that is lower only once they have moved. For the states that count it found none more than 0.03 eV lower.", "With r²SCAN+rVV10, VASP also relaxed the states that are stable or nearly so in a larger supercell, of 128 atoms whose images lie 17.2 Å apart, and corrected them likewise. That changed their energies by +0.09 eV at +4, +0.33 eV at +3 and +0.33 eV at +2. In that cell they and the perfect crystal were last relaxed with four k-points in place of one, which by itself changed their energies by up to 0.08 eV. DD-RSH-CAM wasn't run in that cell, and its energies at those charges are given the same changes. A still larger cell might move a level by up to as much again, either way. Any other charge takes the change of the nearest one that was repeated.", "As the Fermi level rises through the gap, the defect's charge goes from +4 to +3, then +2, then +1, then 0. (+4/+3) lies 0.43 eV above the valence-band top and 0.10 eV below the conduction-band bottom. (+3/+2) is shallow: no deeper state of its electron was found, and a hydrogen-like model with a calculated band mass of 0.046 free-electron masses binds it by roughly 0.026 eV. (+2/+1) is shallow: no deeper state of its electron was found, and a hydrogen-like model with a calculated band mass of 0.046 free-electron masses binds it by roughly 0.012 eV. (+1/0) is shallow: no deeper state of its electron was found, and a hydrogen-like model with a calculated band mass of 0.046 free-electron masses binds it by under 0.01 eV. No negative state was found to be stable in the gap.", "Counting from the valence-band top, the study from r²SCAN+rVV10's energies, in HSE06's gap of 0.4 eV, has (+4/+3) at 0.38 eV; (+3/+2) shallow, about 0.026 eV from the conduction-band bottom by a hydrogen-like model; (+2/+1) shallow, about 0.012 eV from the conduction-band bottom by a hydrogen-like model; (+1/0) shallow, under 0.01 eV from the conduction-band bottom by a hydrogen-like model. That puts (+4/+3) 0.04 eV below HSE06's conduction-band bottom.", "At a charge of +3, it has 4 As at 2.49 to 2.57 Å. At a charge of +4, with one unpaired electron and 50% of the atoms' spin on one Ta, it has 4 As at 2.52 to 2.55 Å.", "The defect's own relaxation in DD-RSH-CAM gained 0.00 eV at +5, 0.01 eV at +4, 0.01 eV at +3, 0.01 eV at +2, 0.04 eV at +1, 0.15 eV at 0, 0.02 eV at −1, 0.02 eV at −2 and 0.02 eV at −3.", "At a charge of −1 and −3 at least one starting structure didn't settle, or moved atoms too far out for this cell, and is left out. Where Ta has a partly filled d or f shell, its levels are less sure, since its starting structures and spins come from semilocal functionals, and a hybrid too can misplace such a shell.", "A shallow level's depth isn't the hybrid's own, since the model takes the mass and permittivity that the study in r²SCAN used.", "With so narrow a gap in r²SCAN the bands are far from parabolic, so the band mass is rough, and so is a shallow level's depth."]}, "run_times": ["HSE06 single point, with a search for lower states, in our DFT code (54 atoms): 255 s on 8 vCPUs (AMD EPYC).", "HSE06 relaxation, with a search for lower states, in our DFT code, 12 runs (54 to 55 atoms): 146 to 2,417 s each on 8 vCPUs (AMD EPYC, Intel Xeon).", "HSE06 band edges of the host in our DFT code (2 atoms): 5 s on 16 vCPUs (AMD EPYC).", "DD-RSH-CAM single point, with a search for lower states, in our DFT code (54 atoms): 230 s on 8 vCPUs (AMD EPYC).", "DD-RSH-CAM relaxation, with a search for lower states, in our DFT code, 12 runs (54 to 55 atoms): 110 to 2,236 s each on 8 vCPUs (AMD EPYC, Intel Xeon).", "DD-RSH-CAM band edges of the host in our DFT code (2 atoms): 8 s on 16 vCPUs (AMD EPYC).", "HSE06 single point of a reference in our DFT code (1 atoms): 13 s on 8 vCPUs (AMD EPYC).", "r²SCAN+rVV10 single point, with a search for lower states, in our DFT code, 3 runs (54 to 55 atoms): 44 to 175 s each on 8 vCPUs (AMD EPYC, Intel Xeon).", "r²SCAN+rVV10 single point of a reference in our DFT code (1 atoms): 4 s on 8 vCPUs (AMD EPYC)."]}